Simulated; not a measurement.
{"formula": "Mg2TeS", "space_group": "P3m1", "property": "second-order optical susceptibility", "method": {"name": "r²SCAN perturbation theory to third order, for the electrons at low frequency with the ions held, on the structure from r²SCAN+rVV10", "program": "The DFT code, with our own scripts for the figures over directions", "known_error": "In our tests on 17 crystals with gaps over 1.5 eV in r²SCAN, a main entry was typically 15% from the one measured with infrared light and at worst 3 times it, in NaNO₂, and small entries were far rougher."}, "notes": ["The response has local fields but no excitons, and keeps r²SCAN's own gap, which is about 2.2 eV on its k-mesh, though a mesh can miss the band edges.", "d is half of χ⁽²⁾, in Voigt's notation with x along a and z along c. Symmetry, and Kleinman's at low frequency, gives the entries that aren't listed, and all change sign in the inverted crystal.", "A powder's d is Kurtz and Perry's root mean square over orientations, which ignores phase matching. The largest d is a size, without its sign.", "Miller's ratio is the powder's d over the cube of the mean linear susceptibility.", "The values leave out spin–orbit coupling.", "The remaining notes are on the crystal's structure and ground state.", "The gap in r²SCAN+rVV10 is typically 20 to 30% too narrow, by our tests.", "With spin–orbit coupling a gap in r²SCAN+rVV10 is usually too narrow, so it needn't be nearer the real one than the gap without."], "caution": "The crystal's structure or ground state is in some doubt; see the notes after the results.", "structure": {"cell": {"a": 4.275, "c": 6.96}, "sites": [["Mg", "1a", 0, 0, 0], ["Mg", "1b", "1/3", "2/3", 0.4371], ["Te", "1a", 0, 0, 0.5984], ["S", "1b", "1/3", "2/3", 0.0867]], "relaxed_in": "r²SCAN+rVV10", "starting_structure": "a calculated one from the Open Quantum Materials Database"}, "values": {"powder_d_pm_per_V": 1.68, "largest_d_with_pump_and_harmonic_polarised_alike_pm_per_V": 2.23, "light_polarised_for_that_d": "at θ = 63° from z and φ = 30° from x", "d_pm_per_V": {"d31": 1.69, "d33": -1.63, "d22": -0.79}, "refractive_indices_for_light_polarised": {"across c": 2.116, "along c": 2.132}, "miller_ratio_pm_per_V": 0.039}, "ground_state": {"method": "r²SCAN+rVV10", "program": "dft", "energy_above_hull_meV_per_atom": 91, "magnetic_order": "none"}, "notes_on_the_results": {"notes": ["The remaining notes are on the crystal's structure and ground state.", "Another structure of this formula, one from Alexandria in space group I-42d, lies 35 meV per atom below the crystal."]}, "run_times": {"this_property": ["r²SCAN DFPT Raman tensors and χ⁽²⁾ with their ground state (4 atoms, 144 k-points, 486-point k-mesh for the density and further k-points of its own for the field's response): 30 s on 16 vCPUs (AMD EPYC)."]}}